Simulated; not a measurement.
{"material": "Gd on AlP(001)", "family": "semiconductors under one contact", "design": {"semiconductor": "AlP", "face": "(001)", "contact": "Gd"}, "name": "Gd on AlP(001)", "semiconductor": "AlP", "semiconductor_face": "(001)", "contact": "Gd", "contact_structure": "hcp", "contact_space_group": "P6_3/mmc", "spin": "none, so any magnetic order is left out", "terminating_element": null, "segregated_element": null, "method": "Periodic cells of alternating semiconductor and contact, each with two interfaces and its own orientation of the contact, which takes the strain. The learned potential PET-MAD chose each cell's endings and arrangement. Our DFT code then relaxed all but the semiconductor's middle in r²SCAN (PAW, 480 eV). A barrier joins r²SCAN's Fermi level to the bulk's HSE06 band edges through the electrostatic potential in that middle, with spin–orbit coupling in the valence edge. It and the interface energy are means of the cell's two interfaces. The interface energy is against the bulk semiconductor and the strained contact, whose strain energy is the learned potential's, at the chemical potentials given, which are in the middle of any range that is left free, and against the pure element for any added atoms. That with no reservoir has each cell at the potentials that favour it least, of those that the two crystals allow. A relaxation has settled once its forces are under 0.12 eV/Å and the next step promises under 0.03 eV, or once they are under 0.35 eV/Å and two steps have gained under 0.03 eV.", "check_against_measurements": {"summary": "The calculated electron barriers were compared with 84 published values, for cleanly laid metals and a few silicides on 16 semiconductors, and their difference between two semiconductors under one contact was 0.42 eV off (root mean square), or 0.38 eV without two partly finished cases. Diamond, SiC, GaN and ZnO were then set aside, as their barriers had been 0.6 to 1.2 eV off in separate checks of changing the contact, and on the other eleven it was 0.30 eV off, against 0.58 eV for predicting none, with barriers that were 0.16 eV too low on average, and nearly 0.4 eV on ZnS, ZnTe and CdTe. The difference between two contacts on one III–V crystal was worse than predicting none, and so was that between two nitrides or other such compounds on Si or Ge. On Ge, counting a later comparison, six of the seven contacts that were calculated under 0.35 eV measure 0.49 to 0.60. The ordered alloys, InAs, GaSb, AlSb, AlP, BP, BAs, BeTe, CdSe, the polar faces of CdS, compound contacts on any of these but Si and Ge, hole barriers, interface energies and the effect of changing the face are unchecked.", "properties": {"electron barrier": {"bar": "missed, with an error in a change of 0.42 eV, against a bar of 0.40 and 1.50 for predicting no change, once two partly finished cases are counted", "least_change_taken_as_resolved": "0.45 eV"}}, "failed": {"a barrier's change between two contacts on one III–V crystal": "an error in a change of 0.22 eV, against a bar of 0.40 and 0.17 for predicting no change", "a barrier's change between two nitrides or other such compounds on Si or Ge": "an error in a change of 0.36 eV, against a bar of 0.40 and 0.26 for predicting no change"}}, "notes": ["the 4f electrons of Gd are held in the core, as for a trivalent atom", "every interface is clean and at 0 K; the search lets the outer 3 to 4 Å of each crystal mix, which for a reactive metal can take up most or all of the contact, as that may be only 11 Å thick", "the search is short and can miss the lowest arrangement, and the barriers have no image lowering or band bending", "the k-mesh is shifted to leave out the zone's centre, so states at a band's very edge aren't sampled; a negative barrier means that the Fermi level lies in the band, and its size is rough", "VASP supplied the band edges' small steps from the k-mesh to the true extrema, and the spin–orbit shift", "the learned potential was given Y in place of Gd"], "caution": "Some of these results are doubtful; see the notes after them.", "electron_barrier_eV": 0.26, "hole_barrier_eV": 2.0, "hse06_band_gap_eV": 2.26, "interface_energy_J_per_m2": -2.13, "interface_energy_with_no_reservoir_J_per_m2": -1.43, "values_are": "means over the cells", "cells_without_a_result": 0, "barrier_standard_error_eV": 0.64, "barrier_standard_error_is": "from the difference between a cell's two interfaces", "chemical_potentials_against_the_elements_eV": {"Al": -0.75, "P": -0.75, "Gd": 0.0}, "cells": [{"contact_face": "(10-10)", "contact_strains_percent": [-0.6, -3.6], "area_angstrom2": 59.9, "formula": "Al32Gd28P39", "electron_barrier_eV": 0.26, "hole_barrier_eV": 2.0, "interface_energy_J_per_m2": -2.13, "rough_electron_barriers_at_the_semiconductors_upper_and_lower_faces_from_the_field_in_its_middle_eV": [-0.39, 0.9], "depth_of_the_deepest_atom_whose_bonding_differs_from_the_bulks_angstrom": 5.5, "k_mesh": [6, 2, 1], "largest_force_eV_per_angstrom": 0.075, "relaxation_settled": true, "thickest_mixed_layer_angstrom": 5.4, "contact_atoms": 28, "contact_atoms_over_3.6_angstrom_from_the_semiconductors": 5, "structure_from_the_learned_potential": {"lattice_angstrom": [[3.869, 3.869, 0.0], [-7.738, 7.738, 0.0], [0.863, -2.43, 38.002]], "species": ["Gd", "Gd", "Gd", "P", "Gd", "Gd", "Gd", "P", "Gd", "P", "P", "P", "Gd", "Gd", "Al", "Al", "Al", "Gd", "P", "P", "P", "P", "Al", "Al", "Al", "Al", "Al", "P", "P", "P", "P", "Al", "Al", "Al", "Al", "P", "P", "P", "P", "Al", "Al", "Al", "Al", "P", "P", "P", "P", "Al", "Al", "Al", "Al", "P", "P", "P", "P", "Al", "Al", "Al", "Al", "P", "P", "P", "P", "Al", "Al", "Al", "Al", "P", "P", "P", "P", "Al", "Al", "Al", "Al", "P", "P", "P", "P", "Gd", "Gd", "Gd", "Gd", "Gd", "Gd", "P", "Gd", "P", "Gd", "Gd", "Gd", "Gd", "Gd", "Gd", "Gd", "Gd", "Gd", "Gd", "Gd"], "cartesian_positions_angstrom": [[1.581, 1.872, -15.507], [-3.472, 6.927, -16.284], [-1.399, 4.919, -14.533], [-3.878, 8.72, -14.201], [-4.986, 4.577, -14.095], [0.438, -0.848, -12.347], [0.444, 2.958, -12.08], [-1.493, 4.882, -11.788], [-3.419, 2.945, -11.555], [-1.499, 1.028, -12.042], [-5.378, 9.027, -10.994], [-5.394, 5.121, -11.299], [-3.41, 6.99, -11.706], [-7.532, 5.402, -8.753], [1.014, 1.69, -9.003], [-1.56, 1.331, -9.559], [-4.469, 4.998, -9.069], [-1.097, 4.554, -8.988], [-3.28, 2.873, -8.755], [1.742, 3.662, -7.743], [-2.878, 6.64, -9.024], [-6.025, 7.602, -7.621], [-0.148, 0.018, -6.159], [-0.303, 3.873, -6.076], [-3.165, 3.838, -6.253], [-4.114, 7.719, -6.079], [-1.776, 7.599, -7.173], [0.0, 1.935, -4.788], [0.0, 5.804, -4.788], [-3.869, 5.804, -4.788], [-3.869, 9.673, -4.788], [-1.935, 9.673, -3.42], [1.935, 1.935, -3.42], [1.935, 5.804, -3.42], [-1.935, 5.804, -3.42], [-5.804, 7.738, -2.052], [1.935, 3.869, -2.052], [-1.935, 3.869, -2.052], [-1.935, 7.738, -2.052], [-3.869, 3.869, -0.684], [-3.869, 7.738, -0.684], [0.0, 0.0, -0.684], [0.0, 3.869, -0.684], [-3.869, 5.804, 0.684], [-3.869, 9.673, 0.684], [0.0, 1.935, 0.684], [0.0, 5.804, 0.684], [1.935, 5.804, 2.052], [-1.935, 5.804, 2.052], [-5.804, 5.804, 2.052], [1.935, 1.935, 2.052], [-1.935, 3.869, 3.42], [-1.935, 7.738, 3.42], [-5.804, 7.738, 3.42], [1.935, 3.869, 3.42], [0.0, 0.0, 4.788], [0.0, 3.869, 4.788], [-3.869, 3.869, 4.788], [-3.869, 7.738, 4.788], [0.0, 1.936, 6.184], [0.002, 5.802, 6.182], [-3.87, 5.802, 6.178], [-3.87, 9.675, 6.176], [1.936, 5.788, 7.527], [-5.801, 9.684, 7.521], [-1.938, 9.66, 7.515], [-1.936, 5.815, 7.519], [1.959, 3.864, 8.956], [-1.95, 3.869, 8.904], [-5.795, 7.736, 8.889], [-1.964, 7.738, 8.934], [-3.883, 3.885, 10.232], [-3.91, 7.729, 10.269], [-0.02, 3.862, 10.223], [0.069, -0.022, 10.264], [-3.899, 5.816, 11.831], [0.02, 1.918, 11.832], [-0.012, 5.816, 11.818], [-3.864, 9.642, 11.854], [-1.942, 7.724, 12.642], [-1.941, 3.876, 12.636], [-5.812, 7.713, 12.875], [1.941, 3.869, 12.514], [0.074, 5.73, 14.985], [-3.824, 9.538, 15.254], [-1.876, 7.626, 15.296], [-3.816, 5.698, 15.38], [2.055, 3.825, 15.137], [-6.227, 8.058, 17.226], [-0.124, 2.127, 14.948], [-3.918, 9.631, 19.538], [1.767, 3.941, 17.797], [-1.448, 7.173, 17.97], [0.331, 1.528, 20.236], [-1.798, 3.663, 18.141], [-4.328, 6.183, 19.295], [2.863, 2.912, 23.146], [0.582, 5.162, 20.719], [-2.032, 7.706, 21.481]]}, "structure_relaxed_in_r2scan": {"lattice_angstrom": [[3.869, 3.869, 0.0], [-7.738, 7.738, 0.0], [0.716, -2.393, 37.939]], "species": ["Gd", "Gd", "Gd", "P", "Gd", "Gd", "Gd", "P", "Gd", "P", "P", "P", "Gd", "Gd", "Al", "Al", "Al", "Gd", "P", "P", "P", "P", "Al", "Al", "Al", "Al", "Al", "P", "P", "P", "P", "Al", "Al", "Al", "Al", "P", "P", "P", "P", "Al", "Al", "Al", "Al", "P", "P", "P", "P", "Al", "Al", "Al", "Al", "P", "P", "P", "P", "Al", "Al", "Al", "Al", "P", "P", "P", "P", "Al", "Al", "Al", "Al", "P", "P", "P", "P", "Al", "Al", "Al", "Al", "P", "P", "P", "P", "Gd", "Gd", "Gd", "Gd", "Gd", "Gd", "P", "Gd", "P", "Gd", "Gd", "Gd", "Gd", "Gd", "Gd", "Gd", "Gd", "Gd", "Gd", "Gd"], "cartesian_positions_angstrom": [[1.607, 1.858, -15.512], [-3.452, 6.91, -16.414], [-1.331, 4.901, -14.638], [-3.826, 8.6, -14.21], [-4.884, 4.567, -14.198], [0.328, -0.927, -12.386], [0.358, 2.918, -11.991], [-1.572, 4.884, -11.859], [-3.484, 2.939, -11.623], [-1.588, 1.003, -12.101], [-5.444, 8.976, -11.01], [-5.444, 5.106, -11.36], [-3.474, 6.996, -11.757], [-7.54, 5.448, -8.802], [0.983, 1.676, -9.008], [-1.608, 1.353, -9.613], [-4.506, 5.024, -9.145], [-1.167, 4.601, -9.0], [-3.301, 2.888, -8.795], [1.75, 3.649, -7.782], [-2.895, 6.672, -9.086], [-6.053, 7.625, -7.606], [-0.175, 0.005, -6.178], [-0.263, 3.869, -6.099], [-3.244, 3.817, -6.218], [-4.104, 7.733, -6.115], [-1.777, 7.618, -7.245], [0.0, 1.935, -4.788], [0.0, 5.804, -4.788], [-3.869, 5.804, -4.788], [-3.869, 9.673, -4.788], [-1.935, 9.673, -3.42], [1.935, 1.935, -3.42], [1.935, 5.804, -3.42], [-1.935, 5.804, -3.42], [-5.804, 7.738, -2.052], [1.935, 3.869, -2.052], [-1.935, 3.869, -2.052], [-1.935, 7.738, -2.052], [-3.869, 3.869, -0.684], [-3.869, 7.738, -0.684], [0.0, 0.0, -0.684], [0.0, 3.869, -0.684], [-3.869, 5.804, 0.684], [-3.869, 9.673, 0.684], [0.0, 1.935, 0.684], [0.0, 5.804, 0.684], [1.935, 5.804, 2.052], [-1.935, 5.804, 2.052], [-5.804, 5.804, 2.052], [1.935, 1.935, 2.052], [-1.935, 3.869, 3.42], [-1.935, 7.738, 3.42], [-5.804, 7.738, 3.42], [1.935, 3.869, 3.42], [0.0, 0.0, 4.788], [0.0, 3.869, 4.788], [-3.869, 3.869, 4.788], [-3.869, 7.738, 4.788], [0.0, 1.938, 6.172], [0.008, 5.801, 6.176], [-3.861, 5.8, 6.163], [-3.869, 9.675, 6.162], [1.943, 5.791, 7.54], [-5.799, 9.684, 7.521], [-1.931, 9.663, 7.507], [-1.931, 5.811, 7.525], [1.981, 3.86, 8.944], [-1.937, 3.871, 8.896], [-5.793, 7.735, 8.859], [-1.963, 7.744, 8.908], [-3.882, 3.876, 10.215], [-3.915, 7.753, 10.252], [0.002, 3.873, 10.21], [0.087, -0.024, 10.27], [-3.9, 5.804, 11.776], [0.048, 1.916, 11.812], [0.011, 5.827, 11.794], [-3.856, 9.64, 11.869], [-1.938, 7.702, 12.608], [-1.904, 3.87, 12.506], [-5.793, 7.7, 12.77], [1.957, 3.883, 12.53], [0.126, 5.712, 14.902], [-3.836, 9.437, 15.146], [-1.842, 7.572, 15.24], [-3.834, 5.695, 15.3], [2.162, 3.849, 15.208], [-6.489, 8.121, 17.175], [-0.094, 2.202, 14.821], [-3.986, 9.622, 19.424], [1.684, 3.915, 17.871], [-1.538, 7.224, 17.941], [0.266, 1.514, 20.255], [-1.828, 3.65, 18.002], [-4.429, 6.225, 19.152], [2.768, 2.903, 22.9], [0.486, 5.22, 20.649], [-2.226, 7.798, 21.495]]}}], "notes_on_the_results": {"known_limit": "Where our DFT code holds a lanthanide's 4f shell in the core, it uses pslibrary's PAW files with an added f projector. That projector was set by agreement with VASP, so a repeat in VASP isn't wholly independent. ", "notes": ["in cell 1 the two interfaces together are rich in the semiconductor's anions, as the search could choose among a face's endings and add atoms; a real contact with fewer to draw on could have another barrier", "at electron barriers under 0.04 eV the Fermi level is inside r²SCAN's own conduction band, whose electrons may hold the barrier up", "in its cell the two crystals have mixed, so the interface isn't abrupt: the barrier there is that of the mixed layer found, and not of the contact's own crystal and face, and the interface energy includes the heat of that reaction, as far as this thin cell and short search let it go", "the search could add or remove atoms at the chemical potentials given, as if from a reservoir, and the interface energy includes what that gained; had the two crystals been their only source, with pure elements left over, the same cells would give −1.43 J/m², or less if those elements reacted in turn", "in cell 1 the thin contact has sheared, changed its structure or lost its order, as most atoms in its middle have left its crystal's sites, and the interface energy includes what that gained"]}, "run_times": ["structure search with the learned potential PET-MAD, 2 runs (99 to 136 atoms): 428 to 612 s each on 16 vCPUs (AMD EPYC).", "r²SCAN relaxation in our DFT code (99 atoms): 157 s on 16 vCPUs (AMD EPYC).", "r²SCAN single point in our DFT code (99 atoms): 228 s on 16 vCPUs (AMD EPYC)."]}